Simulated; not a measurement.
{"formula": "CaSnO3", "space_group": "C2/c", "property": "orbital make-up of the electronic states", "method": {"name": "r²SCAN, with Löwdin's projections of the states", "program": "our DFT code", "known_error": "In our tests on 61 crystals, our DFT code and VASP agreed within 0.05 eV on a centre and 1 point on a share nine times in ten, but another choice of orbitals often changes a share by 10 to 60% of itself, and typically moves a centre by 0.1 eV, or by 0.3 for an early metal's d and 0.7 for a metal's p."}, "notes": ["Our DFT code projects the states on free atoms' orbitals, made orthogonal by Löwdin's method, and our own script averages over energy, so counts and shares are approximate.", "A shell's centre is the mean energy of the middle 80% of its filled states, over all its element's atoms, and its marks are the means around their 10% and 90% points. Its count includes its share of the bonds, so a formally empty shell has one too.", "What a shell has below the lowest energy that is counted, as in the 2s bands of N, O and F, is left out, so its count can be short.", "Energies are from the valence-band top, and states are counted down to −12 eV, or −17 for Sn 5s. A shell may have gaps between its marks, so its centre is a mean and needn't be a level. Weight in a distant band can pull a mark far out, and the centre too.", "The shares of the highest filled and the lowest empty state are means over any states that are degenerate with them. Those within 0.3 eV can differ, since a flatter band nearby can outweigh that state.", "The rest of the states lies in shells that aren't named, such as most elements' outer s, or in no orbital, as between the atoms. At the lowest empty state it is so large that the named shells are a poor description. Most metals' empty p shells aren't projected on, so their neighbours' counts and shares take in part of that weight.", "The empty d shell of Ca is projected on for the shares, and not for the counts.", "The d shell of Ca is wide enough to take in part of the neighbours' states, so its weight in the filled states can be too high.", "These states are calculated without spin–orbit coupling, which would split Sn 5p.", "The remaining notes are on the crystal's structure and ground state.", "The gap in r²SCAN is typically 20 to 30% too narrow, by our tests."], "values": {"filled_shells": {"Sn 5s": {"electrons_per_atom": 0.6, "centre_eV": -6.36, "lower_mark_eV": -10.4, "upper_mark_eV": -3.9}, "Sn 5p": {"electrons_per_atom": 0.9, "centre_eV": -3.52, "lower_mark_eV": -5.4, "upper_mark_eV": -1.8}, "O 2p": {"electrons_per_atom": 5.2, "centre_eV": -1.65, "lower_mark_eV": -4.6, "upper_mark_eV": -0.4}}, "shares_within_0.3_eV_of_the_valence_band_top_percent": {"O 2p": 96, "Ca 3d": 2, "the rest": 2}, "shares_within_0.3_eV_of_the_conduction_band_bottom_percent": {"Sn 5s": 41, "O 2p": 20, "Ca 3d": 1, "Sn 5p": 1, "the rest": 37}, "shares_of_the_highest_filled_state_percent": {"O 2p": 97, "Ca 3d": 2, "the rest": 1}, "shares_of_the_lowest_empty_state_percent": {"Sn 5s": 40, "O 2p": 18, "Ca 3d": 1, "the rest": 40}}, "structure": {"cell": {"a": 9.719, "b": 5.644, "c": 9.68, "beta": 109.43}, "sites": [["Ca", "8f", 0.1362, 0.2247, 0.6353], ["Sn", "4c", 0.25, 0.25, 0], ["Sn", "4e", 0, 0.2599, 0.25], ["O", "8f", 0.0708, 0.2406, 0.0707], ["O", "8f", 0.1523, 0.4841, 0.8368], ["O", "8f", 0.1596, 0.0164, 0.3521]], "relaxed_in": "r²SCAN", "starting_structure": "a calculated one from the Alexandria database"}, "ground_state": {"method": "r²SCAN", "program": "our DFT code", "energy_above_hull_meV_per_atom": 30, "magnetic_order": "none"}, "notes_on_the_results": {"notes": ["The remaining notes are on the crystal's structure and ground state.", "The crystal lies 30 meV per atom above another structure of this formula, a measured one (COD 9015404) in space group Pnma."]}, "run_times": {"this_property": ["Our DFT code, r²SCAN single point with density of states, 2 runs (20 atoms, 75 k-points, 864-point k-mesh for the density of states): 36 to 41 s each on 16 vCPUs (AMD EPYC).", "Of these, the runs added for the analysis of the shells (methods run: r²SCAN) used 11 vCPU-minutes.", "Of these, the runs added for the analysis of the band edges (methods run: r²SCAN) used 9.6 vCPU-minutes.", "A calculation may also rest on runs that weren't added for it."]}}